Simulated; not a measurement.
{"material": "amorphous SiO₂/largely crystalline HfO₂ with an oxide layer of 75% Lu and 25% Rb", "family": "dipole layers between amorphous silica and largely crystalline hafnia", "design": {"dopant": "Rb", "codopant": "Lu", "share": 75}, "added_cations_1e14_per_cm2": {"Lu": 5.44, "Rb": 1.81}, "method": "Learned potentials made this structure. NEP89 quenched the two films, and PET-MAD relaxed them, and then, with every mass set to 25 u, melted the middle of the stack at 5000 K, held it at 3200 K for 4.5 ps, cooled it to 1400 K in 9 ps and then to 100 K, and relaxed it. r²SCAN at 500 eV (PAW, Γ point, dipole correction) then relaxed it for up to 12 steps, towards 0.12 eV/Å. Atoms tagged 0 stayed where the potentials put them, and those tagged 2 moved as one body. The undoped stacks' and crystalline oxides' values were calculated beforehand in the DFT code, with the same PAW files. A threshold shift is the vacuum step of a blank, which is the same stack with a layer of HfO₂, less this stack's.", "check_against_measurements": "This method missed its check: for six elements, differences between mean shifts were 0.32 V off, where 0.25 was allowed and predicting no change gives 0.44. That supports a large change's direction, and not its size. The other quantities are unchecked. No measured shift was compared for Lu. No measured shift was compared for Rb.", "limits": "There is no silicon channel, gate metal or fixed charge, and the layer was put at the interface by hand. The potentials have no explicit long-range electrostatics. PET-MAD's energies favour large dipoles more than r²SCAN's do, so it probably exaggerates differences between layers. The slab's free faces can set its gap. The melt's height is fixed by an assumed volume for each oxide, which the added thickness mostly repeats.", "note": "This is one small glass. Its step scatters from glass to glass by 0.6 to 1.2 V, depending on the layer, so only the mean of many is a prediction. A state's shares are as the DFT code divides it among the atoms, and another division would give other shares.", "zero_of_the_shifts": "The blank only adds HfO₂ to HfO₂, which should shift nothing, yet its vacuum step lies 0.26 ± 0.05 V from that of the stack with no layer, for an unknown cause. So the zero of these shifts is unsure by about that much, and those from the blank were mostly more negative than the measured ones.", "threshold_shift_of_all_cells_V": {"mean": -0.663, "standard_error": 0.092, "cells": 127, "mean_from_the_stack_with_no_layer": -0.401}, "r2SCAN": {"vacuum_step_hafnia_less_silica_eV": -1.574, "slab_gap_eV": 3.772, "highest_filled_state_shares": {"O": 0.93, "Si": 0.06, "Hf": 0.0, "Lu": 0.0, "Rb": 0.01}, "lowest_empty_state_shares": {"O": 0.41, "Si": 0.0, "Hf": 0.55, "Lu": 0.03, "Rb": 0.0}, "threshold_shift_V": 0.547, "largest_force_left_eV_per_angstrom": 0.108, "dopants": {"Lu": {"effective_coordination_number": 4.94, "oxygen_bond_angstrom": 2.194, "share_of_its_oxygens_on_Si": 0.5, "share_of_its_oxygens_on_Hf": 0.58}, "Rb": {"effective_coordination_number": 5.35, "oxygen_bond_angstrom": 2.912, "share_of_its_oxygens_on_Si": 0.73, "share_of_its_oxygens_on_Hf": 0.36}}, "Si_O_Si_bridges": 40, "oxygens_on_one_Si": 16, "O_O_bonds": 0}, "structure_from_the_learned_potentials": {"cell_angstrom": [10.5, 10.5, 29.0], "elements": "O Si O Si O O O O O O Si O Si O O O O Si O Si O O O Si O O Si O O O O Si Si Si O O Si O Si O O O O O O O Si Si Si O Si O Si Si O Si O O O O Si O Si Si O O O O O O Si O O Hf O O O O O O O Hf O O Hf O O Hf Hf Hf Hf O O O O O Hf O O O O O Hf O Hf Hf Hf O Hf O Hf Hf O O O Hf O Hf Hf O O O O Hf O O O O O O Hf O O Hf O O Hf O O Hf Hf O O O O Lu O O Lu O O Lu Rb O Lu Lu Rb O O Lu O O", "tags": "100011000101101101011011100110011111000111001110001001111000010000000100112112122211122211122211212112212121122112112112212212222112221121122211111111111111111111", "positions_angstrom": [[1.527, 3.921, 9.34], [8.499, 0.38, 6.367], [6.005, 5.307, 7.96], [9.253, 5.872, 6.902], [8.013, 1.016, 14.954], [6.866, 4.016, 10.027], [2.183, 1.842, 8.148], [8.112, 10.235, 7.811], [0.698, 2.908, 6.228], [6.471, 8.789, 8.986], [9.8, 2.844, 7.075], [9.281, 5.234, 10.225], [1.024, 2.359, 9.213], [5.594, 0.103, 7.341], [0.924, 1.862, 10.767], [8.132, 9.145, 13.714], [1.512, 9.627, 7.817], [6.294, 7.931, 10.316], [10.091, 1.973, 8.411], [9.238, 6.831, 9.787], [4.272, 4.026, 9.584], [7.318, 10.379, 5.355], [6.485, 0.743, 9.858], [2.818, 4.367, 10.248], [4.711, 0.788, 11.87], [7.854, 5.862, 6.07], [1.434, 7.113, 6.053], [0.746, 8.851, 16.562], [2.827, 8.431, 9.77], [1.994, 0.681, 5.788], [9.397, 4.352, 7.441], [0.94, 4.08, 18.875], [7.894, 7.968, 14.771], [1.36, 2.684, 12.212], [7.894, 4.791, 12.487], [4.996, 6.995, 10.368], [5.011, 2.874, 6.152], [5.503, 6.865, 5.852], [4.252, 7.87, 5.86], [6.161, 9.061, 11.504], [3.387, 7.902, 12.251], [0.162, 3.477, 12.957], [9.069, 6.907, 8.166], [4.816, 9.271, 5.144], [10.039, 7.927, 10.493], [2.659, 5.945, 10.507], [7.338, 0.09, 13.845], [2.5, 8.381, 8.208], [2.096, 2.129, 6.544], [8.59, 2.023, 6.345], [3.447, 7.31, 10.79], [5.71, 4.23, 5.571], [5.738, 3.947, 8.836], [7.83, 4.999, 10.927], [7.508, 6.773, 10.46], [6.121, 0.267, 11.39], [2.62, 3.622, 11.683], [1.685, 7.072, 7.673], [0.053, 6.23, 5.934], [9.991, 10.393, 6.061], [1.025, 9.971, 6.287], [7.354, 0.744, 12.348], [6.66, 10.376, 8.523], [6.28, 5.552, 6.359], [3.852, 8.416, 7.327], [5.303, 1.534, 5.27], [3.381, 3.003, 6.118], [5.571, 2.79, 7.697], [1.128, 8.597, 5.458], [1.971, 1.618, 13.245], [5.718, 0.02, 5.718], [2.946, 6.941, 5.367], [2.342, 4.541, 18.13], [6.137, 6.946, 16.906], [6.397, 9.191, 22.036], [2.834, 9.971, 18.161], [1.029, 5.169, 20.195], [6.394, 3.944, 22.037], [6.362, 7.347, 14.857], [8.147, 3.618, 23.848], [8.147, 8.87, 23.849], [4.645, 5.059, 22.331], [6.632, 8.22, 18.544], [1.151, 0.138, 20.125], [10.002, 1.545, 19.72], [9.895, 9.192, 22.032], [1.153, 1.176, 23.796], [8.145, 10.307, 22.323], [4.453, 3.88, 18.482], [0.916, 9.214, 18.624], [8.376, 4.186, 18.106], [9.899, 1.218, 21.842], [4.647, 1.176, 23.795], [2.893, 3.946, 22.038], [10.318, 5.425, 18.16], [9.909, 0.212, 18.18], [4.647, 10.306, 22.324], [4.725, 0.142, 20.142], [1.144, 3.616, 23.856], [1.146, 7.779, 19.998], [3.242, 7.228, 15.056], [6.396, 6.469, 21.846], [2.895, 7.722, 23.427], [8.375, 5.261, 20.032], [2.895, 2.469, 23.423], [3.008, 1.338, 19.64], [9.896, 2.472, 23.424], [10.22, 3.092, 18.241], [8.095, 9.598, 18.201], [1.141, 8.869, 23.85], [1.146, 5.057, 22.33], [9.879, 6.542, 19.826], [8.357, 3.633, 16.09], [2.898, 1.222, 21.835], [8.099, 10.498, 20.1], [2.825, 6.525, 19.633], [4.642, 3.616, 23.851], [4.881, 9.284, 18.673], [2.765, 8.773, 16.219], [9.899, 3.941, 22.037], [8.139, 1.179, 23.793], [1.372, 2.681, 19.804], [1.152, 6.429, 23.799], [1.144, 10.308, 22.322], [4.758, 8.567, 16.794], [2.9, 6.472, 21.843], [2.894, 9.197, 22.041], [9.895, 6.468, 21.846], [8.148, 6.428, 23.801], [8.253, 2.58, 19.687], [6.472, 1.634, 19.753], [6.394, 1.219, 21.837], [4.647, 8.866, 23.849], [6.397, 7.72, 23.428], [4.711, 2.596, 20.082], [7.838, 5.994, 17.301], [9.896, 7.724, 23.425], [4.273, 5.158, 20.024], [3.466, 2.205, 17.948], [6.394, 2.471, 23.421], [8.148, 5.058, 22.328], [4.646, 6.426, 23.805], [6.508, 0.462, 17.995], [6.406, 3.266, 18.121], [5.796, 10.248, 14.23], [6.667, 2.19, 16.101], [9.519, 8.117, 18.607], [8.124, 8.567, 16.308], [4.001, 1.258, 13.802], [8.951, 6.769, 14.61], [4.781, 5.499, 17.124], [9.956, 6.938, 16.533], [0.935, 9.618, 11.866], [0.579, 5.431, 15.486], [4.614, 8.449, 13.815], [9.342, 4.607, 14.142], [0.246, 1.466, 15.557], [4.982, 2.563, 15.084], [4.145, 7.919, 19.752], [2.561, 5.595, 16.169], [3.206, 9.917, 14.692], [2.319, 7.15, 17.671]]}, "structure_after_r2SCAN": {"cell_angstrom": [10.5, 10.5, 29.0], "elements": "O Si O Si O O O O O O Si O Si O O O O Si O Si O O O Si O O Si O O O O Si Si Si O O Si O Si O O O O O O O Si Si Si O Si O Si Si O Si O O O O Si O Si Si O O O O O O Si O O Hf O O O O O O O Hf O O Hf O O Hf Hf Hf Hf O O O O O Hf O O O O O Hf O Hf Hf Hf O Hf O Hf Hf O O O Hf O Hf Hf O O O O Hf O O O O O O Hf O O Hf O O Hf O O Hf Hf O O O O Lu O O Lu O O Lu Rb O Lu Lu Rb O O Lu O O", "tags": "100011000101101101011011100110011111000111001110001001111000010000000100112112122211122211122211212112212121122112112112212212222112221121122211111111111111111111", "positions_angstrom": [[1.506, 3.89, 9.364], [8.499, 0.38, 6.367], [6.005, 5.307, 7.96], [9.253, 5.872, 6.902], [8.264, 0.755, 14.818], [6.888, 3.982, 9.99], [2.183, 1.842, 8.148], [8.112, 10.235, 7.811], [0.698, 2.908, 6.228], [6.489, 8.778, 8.966], [9.8, 2.844, 7.075], [9.303, 5.208, 10.198], [1.029, 2.325, 9.202], [5.594, 0.103, 7.341], [1.011, 1.738, 10.72], [8.199, 8.926, 13.464], [1.512, 9.627, 7.817], [6.302, 7.878, 10.261], [10.091, 1.973, 8.411], [9.253, 6.809, 9.78], [4.276, 4.018, 9.585], [7.318, 10.379, 5.355], [6.484, 0.733, 9.851], [2.816, 4.331, 10.244], [4.764, 0.72, 11.864], [7.854, 5.862, 6.07], [1.434, 7.113, 6.053], [0.831, 8.599, 16.301], [2.834, 8.407, 9.763], [1.994, 0.681, 5.788], [9.397, 4.352, 7.441], [1.037, 3.786, 18.556], [8.033, 7.734, 14.52], [1.428, 2.551, 12.146], [7.891, 4.689, 12.425], [5.007, 6.938, 10.266], [5.011, 2.874, 6.152], [5.503, 6.865, 5.852], [4.252, 7.87, 5.86], [6.144, 8.984, 11.478], [3.466, 7.863, 12.187], [0.158, 3.255, 12.828], [9.069, 6.907, 8.166], [4.816, 9.271, 5.144], [10.057, 7.887, 10.504], [2.656, 5.907, 10.506], [7.504, -0.102, 13.718], [2.5, 8.381, 8.208], [2.096, 2.129, 6.544], [8.59, 2.023, 6.345], [3.475, 7.262, 10.735], [5.71, 4.23, 5.571], [5.738, 3.947, 8.836], [7.848, 4.961, 10.879], [7.522, 6.735, 10.443], [6.156, 0.193, 11.358], [2.643, 3.567, 11.673], [1.685, 7.072, 7.673], [0.053, 6.23, 5.934], [9.991, 10.393, 6.061], [1.025, 9.971, 6.287], [7.446, 0.617, 12.258], [6.66, 10.376, 8.523], [6.28, 5.552, 6.359], [3.852, 8.416, 7.327], [5.303, 1.534, 5.27], [3.381, 3.003, 6.118], [5.571, 2.79, 7.697], [1.128, 8.597, 5.458], [2.07, 1.527, 13.202], [5.718, 0.02, 5.718], [2.946, 6.941, 5.367], [2.429, 4.232, 17.789], [6.249, 6.658, 16.636], [6.484, 8.865, 21.73], [2.929, 9.652, 17.912], [1.126, 4.846, 19.894], [6.482, 3.618, 21.731], [6.51, 7.105, 14.6], [8.235, 3.292, 23.542], [8.234, 8.544, 23.543], [4.732, 4.732, 22.025], [6.746, 7.937, 18.25], [1.232, -0.167, 19.85], [10.098, 1.265, 19.437], [9.983, 8.866, 21.726], [1.241, 0.85, 23.49], [8.233, 9.981, 22.016], [4.533, 3.553, 18.147], [0.995, 8.919, 18.375], [8.46, 3.91, 17.842], [9.986, 0.892, 21.535], [4.735, 0.85, 23.489], [2.98, 3.619, 21.732], [10.418, 5.137, 17.885], [10.008, -0.064, 17.906], [4.734, 9.98, 22.017], [4.83, -0.176, 19.852], [1.231, 3.29, 23.55], [1.249, 7.461, 19.713], [3.36, 6.998, 14.793], [6.483, 6.142, 21.54], [2.983, 7.396, 23.121], [8.455, 4.977, 19.74], [2.983, 2.143, 23.117], [3.096, 1.006, 19.329], [9.984, 2.146, 23.118], [10.295, 2.812, 17.96], [8.203, 9.329, 17.902], [1.229, 8.543, 23.544], [1.233, 4.731, 22.024], [9.974, 6.243, 19.535], [8.429, 3.354, 15.852], [2.986, 0.896, 21.529], [8.175, 10.195, 19.812], [2.924, 6.202, 19.32], [4.729, 3.29, 23.545], [4.995, 8.97, 18.39], [2.843, 8.5, 15.985], [9.986, 3.615, 21.73], [8.226, 0.853, 23.487], [1.475, 2.373, 19.48], [1.239, 6.103, 23.493], [1.232, 9.982, 22.016], [4.872, 8.293, 16.493], [2.988, 6.146, 21.537], [2.982, 8.87, 21.735], [9.983, 6.142, 21.54], [8.235, 6.102, 23.495], [8.349, 2.283, 19.421], [6.567, 1.337, 19.473], [6.482, 0.893, 21.531], [4.734, 8.54, 23.543], [6.484, 7.394, 23.122], [4.783, 2.275, 19.754], [7.959, 5.732, 17.01], [9.984, 7.398, 23.119], [4.341, 4.817, 19.705], [3.52, 1.873, 17.638], [6.481, 2.145, 23.115], [8.235, 4.732, 22.022], [4.734, 6.099, 23.499], [6.608, 0.186, 17.699], [6.512, 2.971, 17.861], [5.962, 10.176, 14.215], [6.77, 1.855, 15.915], [9.61, 7.842, 18.355], [8.272, 8.33, 16.04], [4.075, 1.13, 13.788], [9.12, 6.572, 14.353], [4.89, 5.237, 16.871], [10.112, 6.688, 16.286], [1.016, 9.513, 11.879], [0.687, 5.155, 15.248], [4.791, 8.332, 13.69], [9.376, 4.377, 14.013], [0.383, 1.27, 15.427], [5.048, 2.471, 15.06], [4.255, 7.58, 19.429], [2.699, 5.303, 15.823], [3.321, 9.744, 14.551], [2.381, 6.839, 17.369]]}, "run_times": ["melt and quench of 2 cells with the learned potential PET-MAD, 64 runs (162 atoms): 2,003 to 5,338 s each on 4 vCPUs (AMD EPYC, Intel Xeon).", "r²SCAN relaxation, 128 runs (162 atoms): 145 to 901 s each on 16 vCPUs (AMD EPYC, Intel Xeon).", "HSE06 single point, 4 runs (162 atoms): 586 to 920 s each on 16 vCPUs (AMD EPYC, Intel Xeon)."]}